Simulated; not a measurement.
{"formula": "Ca2TaN3", "space_group": "Cmc2_1", "property": "electronic permittivity and Born charges", "method": {"name": "HSE06 perturbation theory, with the ions held, on the structure from r²SCAN", "program": "dft", "known_error": "In our tests of HSE06 on 19 crystals without moments, the electronic permittivity was typically 2% from the measured one, and at worst 35% too low."}, "notes": ["The indices and the reflectance, at normal incidence, hold well below the gap and above the vibrations, and the polarisability is by Clausius and Mossotti's relation. A single permittivity is a mean over directions, and the single index and the reflectance follow from the mean electronic permittivity. The principal indices are listed lowest first, and the birefringence is their spread.", "Tensors have x along a and y in the plane of a and b, and a Born tensor is that of the atom at its site's listed position, with a row for each direction of the field. An element's sites are numbered in the structure's order.", "The structure's stability wasn't tested in HSE06.", "The values leave out spin–orbit coupling.", "The remaining notes are on the crystal's structure and ground state.", "The gap in r²SCAN is typically 20 to 30% too narrow, by our tests.", "With spin–orbit coupling a gap in r²SCAN is usually too narrow, so it needn't be nearer the real one than the gap without."], "values": {"electronic_permittivity": 4.75, "refractive_index": 2.18, "principal_refractive_indices": [2.154, 2.17, 2.215], "birefringence": 0.061, "reflectance_below_the_gap": 0.138, "electronic_polarisability_Å3_per_formula_unit": 12.9, "electronic_permittivity_tensor": [[4.71, 0, 0], [0, 4.64, 0], [0, 0, 4.9]], "born_charges_e": [{"site": "Ca", "mean": 2.26, "tensor": [[2.3, 0.27, 0.02], [-0.22, 2.22, 0.03], [-0.11, 0.08, 2.24]]}, {"site": "Ta", "mean": 3.69, "tensor": [[3.6, 0, 0], [0, 3.53, -0.65], [0, 0.35, 3.95]]}, {"site": "N1", "mean": -2.78, "tensor": [[-1.16, 0, 0], [0, -3.07, 1.08], [0, 1.0, -4.11]]}, {"site": "N2", "mean": -2.71, "tensor": [[-3.53, 0.85, -0.27], [1.14, -2.45, 0.21], [-0.28, 0.12, -2.16]]}]}, "structure": {"cell": {"a": 11.34, "b": 6.696, "c": 5.123}, "sites": [["Ca", "8b", 0.1648, 0.1637, 0], ["Ta", "4a", 0, 0.3408, 0.4668], ["N", "4a", 0, 0.3747, 0.0876], ["N", "8b", 0.1428, 0.1914, 0.5249]], "relaxed_in": "r²SCAN", "starting_structure": "a calculated one from the Alexandria database"}, "ground_state": {"method": "r²SCAN", "program": "dft", "energy_above_hull_meV_per_atom": 0, "magnetic_order": "none"}, "run_times": {"this_property": ["HSE06 single point (12 atoms, 16 k-points): 8 s on 16 vCPUs (AMD EPYC).", "HSE06 DFPT permittivity and Born charges with their ground state (12 atoms, 16 k-points, further k-points of its own for the field's response): 33 s on 16 vCPUs (AMD EPYC).", "Together these used 11 vCPU-minutes."]}}